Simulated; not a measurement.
{"formula": "AgAsSe2", "space_group": "R-3m", "property": "relaxed structure and ground state", "method": {"name": "revPBE", "program": "dft", "in_general": "The crystal is relaxed with density functional theory in a plane-wave PAW code, using revPBE, a GGA functional, with spin. DFT starts from a learned potential's guess (PET-MAD or PET-OMat) where that lies near the starting structure, and from the starting structure too where the guess goes far. A few collinear magnetic orders are tried wherever a moment survives, and the relaxation keeps the starting symmetry unless such an order lowers it. All this is at 0 K, for perfectly ordered crystals, without zero-point energy, spin–orbit coupling, a Hubbard U or long-range dispersion forces."}, "values": {"volume_Å3_per_atom": 22.43, "density_g_per_cm3": 6.31, "formation_energy_eV_per_atom": -0.008, "band_gap_eV": 0.0, "magnetic_order": "none"}, "structure": {"cell": {"a": 3.944, "c": 19.979}, "sites": [["Ag", "3a", 0, 0, 0], ["As", "3b", 0, 0, 0.5], ["Se", "6c", 0, 0, 0.2446]], "relaxed_in": "revPBE", "starting_structure": "a measured one from the Crystallography Open Database", "before_relaxation": {"space_group": "R-3m", "cell": {"a": 3.915, "c": 20.376}, "sites": [["Ag", "3a", 0, 0, 0], ["As", "3b", 0, 0, 0.5], ["Se", "6c", 0, 0, 0.24]]}}, "measured": ["Measured at an unlisted temperature: a = 3.915 Å and c = 20.376 Å (Izvestiya Vysshikh Uchebnykh Zavedenii, Khimiya i Khimicheskaya Tekhnologiya 28, 7, 1985; COD 1509200). The relaxed volume is 0.5% smaller. In the measured cell, the relaxed fractional coordinates put every atom within 0.10 Å of its measured place."], "notes_on_the_results": {"notes": ["Relaxed AgAsSe₂: space group R-3m, 4 atoms in the primitive cell, 22.43 Å³ per atom, 6.31 g/cm³", "Neighbours: Ag has 6 Se at 2.89 Å [AgSe₆ octahedron, angles 86 to 94°]. As has 6 Se at 2.76 Å [AsSe₆ octahedron]. Se has 3 As at 2.76 Å and 3 Ag at 2.89 Å. The shortest Ag–Ag distance is 3.94 Å.", "Formation energy: −0.008 eV per atom, from fcc Ag (space group Fm-3m), grey As (space group R-3m) and trigonal Se (space group P3_121).", "Magnetism: no moments. No lower state came from starting with parallel spins.", "Band gap (revPBE): none, as the valence and conduction bands overlap, by at least 0.03 eV. The density of states at the Fermi level, averaged over about 0.1 eV, is 0.04 per eV per atom."]}, "run_times": {"this_calculation": ["revPBE single point, 4 runs (4 atoms): from 2 s (392 k-points, light settings) to 7 s (392 k-points, spin-polarised, light settings) on 4 vCPUs, summing to 18 s.", "revPBE relaxation (4 atoms, 500 k-points, 5 steps): 8 s on 4 vCPUs (AMD EPYC).", "revPBE relaxation (4 atoms, 2,704 k-points, 4 steps): 49 s on 16 vCPUs (Intel Xeon).", "revPBE single point with band energies, 4 runs (4 atoms, 500 k-points): from 4 s (bands at 23 k-points) to 21 s (bands at 838 k-points) on 4 vCPUs (Intel Xeon), summing to 40 s.", "Together these used 17 vCPU-minutes."]}}